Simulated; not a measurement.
{"formula": "Ca2B2O5", "space_group": "P2_1/c", "property": "pair of antisites", "of": {"defect": "B and Ca on each other's sites", "ends_as": "another defect, in which an exchanged atom lies far from the site that it was given", "charge": 0}, "method": {"name": "r²SCAN supercell, relaxed in a fixed cell", "program": "dft", "known_error": "It wasn't checked against measurement; in our tests larger cells changed it by up to 0.52 eV, and may change it by more where the two atoms aren't neighbours or leave their sites."}, "notes": ["Two nearby atoms of unlike elements, from among B and Ca, were exchanged in a supercell of 144 atoms that repeats every 9.5 Å, and all atoms were relaxed in the fixed cell.", "Only the neutral defect was calculated, though in a crystal with a gap a charged one may cost less.", "An element's sites are numbered in the order in which the structure lists them.", "The remaining notes are on the crystal's structure and ground state.", "The gap in r²SCAN is typically 20 to 30% too narrow, by our tests."], "values": {"energy_to_exchange_two_nearby_atoms_eV": 4.31}, "structure": {"cell": {"a": 3.543, "b": 6.344, "c": 19.254, "beta": 92.43}, "sites": [["Ca", "4e", 0.2136, 0.0535, 0.2893], ["Ca", "4e", 0.2517, 0.1905, 0.562], ["B", "4e", 0.3231, 0.7496, 0.0824], ["B", "4e", 0.3368, 0.5362, 0.3436], ["O", "4e", 0.2123, 0.7369, 0.3521], ["O", "4e", 0.259, 0.6919, 0.0152], ["O", "4e", 0.2659, 0.6117, 0.1349], ["O", "4e", 0.2982, 0.0733, 0.7831], ["O", "4e", 0.4684, 0.5464, 0.5962]], "relaxed_in": "r²SCAN", "starting_structure": "a measured one from the Crystallography Open Database"}, "ground_state": {"method": "r²SCAN", "program": "dft", "energy_above_hull_meV_per_atom": 0, "magnetic_order": "none"}, "notes_on_the_results": {"notes": ["The cheapest pair is B1–Ca2 (2.83 Å), whose exchange takes 4.31 eV.", "The exchanged B ends 1.3 Å from the site that it was given, so the energy is that of what the swap turns into, and not of a plain pair of antisites. The distances that shorten by 0.4 Å or more, to under 3.6 Å, are 2 B–O from 2.35 to 1.38 Å, 1 B–O from 2.59 to 1.38 Å, 1 Ca–O from 3.08 to 2.32 Å, 1 Ca–O from 3.27 to 2.33 Å, 2 Ca–O from 3.29 to 2.47 Å, 1 B–Ca from 3.33 to 2.70 Å and 36 more, which may include new bonds. In all, 1 B and 6 O move by 0.6 to 1.4 Å.", "The crystal's gap in r²SCAN is 5.37 eV, and the swap leaves no level deep in it, and no free electrons or holes.", "A learned potential (PET-OMat) gave DFT its first guesses, and found no other low minimum by pushing the atoms around this pair, leaving aside any in which it goes back. Also relaxed: B2–Ca1 (3.15 Å), 0.79 eV higher; B1–Ca1 (3.42 Å), 0.84 eV higher; B1–Ca1 (3.16 Å), 1.07 eV higher. Further pairs were relaxed only with that potential, which puts B2–Ca1 (3.26 Å), B2–Ca1 (3.07 Å), B2–Ca1 (3.47 Å) and 2 more higher, though it can misrank them."]}, "run_times": {"this_property": ["Choice of a supercell: 2 s on 16 vCPUs (AMD EPYC).", "The learned potential PET-OMat, relaxations of a supercell with an antisite pair (144 atoms, 9 defect positions): 8.2 min on 16 vCPUs (AMD EPYC).", "r²SCAN relaxation in a fixed cell, 5 runs (144 atoms, 4 k-points): from 65 s to 73 s (both of those: 6 steps) on 16 vCPUs (Intel Xeon), summing to 5.8 min.", "r²SCAN single point, 10 runs: from 21 s (36 atoms, 64 k-points) to 3.8 min (144 atoms, 16 k-points) on 16 vCPUs (Intel Xeon), summing to 17 min.", "r²SCAN single point (36 atoms, 16 k-points): 23 s on 4 vCPUs (Intel Xeon).", "Together these used 8.3 vCPU-hours.", "Its runs, timed or not, include those on the perfect crystal."]}}